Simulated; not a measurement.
{"formula": "CaMg3Ga4", "space_group": "P4/mmm", "property": "plasma frequency and Fermi velocity", "method": {"name": "r²SCAN", "program": "The DFT code and BoltzTraP2 26.3.1", "known_error": "In our tests on 28 metals, its plasma frequencies missed the measured ones by 13% in the median and were mostly too high, most of all in the magnets Fe and FeSn, at 1.7 and 2.6 times the measured."}, "notes": ["BoltzTraP2 interpolated the bands from 14896 irreducible k-points. The sums over the Fermi surface are at 300 K, without spin–orbit coupling. The plasma frequency is Drude's, unscreened. All electrons are taken to have one mean free path λ, which isn't calculated. Correlations that make electrons heavier are left out."], "values": {"plasma_frequency_eV": 6.51, "rms_fermi_velocity_1e5_m_per_s": 10.4, "resistivity_times_mean_free_path_1e-16_ohm_m2": 12.8, "lowest_plasma_frequency_eV": 6.16, "highest_plasma_frequency_eV": 6.67, "resistivity_times_mean_free_path_along_best_axis_1e-16_ohm_m2": 12.8, "resistivity_times_mean_free_path_along_worst_axis_1e-16_ohm_m2": 13.0}, "structure": {"cell": {"a": 4.777, "c": 6.967}, "sites": [["Ca", "1a", 0, 0, 0], ["Mg", "1b", 0, 0, 0.5], ["Mg", "1c", 0.5, 0.5, 0], ["Mg", "1d", 0.5, 0.5, 0.5], ["Ga", "4i", 0, 0.5, 0.2735]], "relaxed_in": "r²SCAN", "starting_structure": "a calculated one from the Alexandria database"}, "ground_state": {"method": "r²SCAN", "program": "dft", "energy_above_hull_meV_per_atom": 102, "magnetic_order": "none"}, "notes_on_the_results": {"notes": ["The plasma frequency is 6.67 eV in the ab plane and 6.16 along c, with a root mean square of 6.51. On their own k-mesh, these sums have 0.30 states per eV and atom at the Fermi level.", "The resistivity times λ is 12.8 × 10⁻¹⁶ Ω m² in the ab plane and 13.0 along c, with a harmonic mean of 12.8."]}, "run_times": {"this_property": ["r²SCAN single point with band energies, 2 runs (8 atoms, 256 k-points): 12 s (bands at 135 k-points) and 15 s (bands at 60 k-points) on 4 vCPUs (AMD EPYC).", "r²SCAN single point with band energies, 17 runs (8 atoms, 256 k-points): from 6 s (bands at 320 k-points) to 39 s (bands at 2,744 k-points) on 16 vCPUs (AMD EPYC), summing to 5.7 min.", "BoltzTraP2, band interpolation and Boltzmann transport, 5 runs (8 atoms, 6 bands): from 11 s (60 irreducible k-points) to 39 s (2,100 irreducible k-points) on 4 vCPUs (Intel Xeon), summing to 94 s.", "BoltzTraP2, band interpolation and Boltzmann transport, 2 runs (8 atoms, 6 bands): 3.0 min (5,488 irreducible k-points) and 34 min (14,896 irreducible k-points) on 32 vCPUs (AMD EPYC).", "Together these used 21 vCPU-hours."]}}